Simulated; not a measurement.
{"formula": "CsKP", "space_group": "P-3m1", "property": "relaxed structure and formation energy", "method": {"name": "r²SCAN+rVV10", "program": "dft", "known_error": "On layered crystals in our tests, it missed measured formation enthalpies by 0.08 eV per atom and volumes by 1.9% on average. Its competing phases and elements may have used any of our builds. Put on one zero, their energies agreed within 0.13 meV per atom in nine of ten, but about one magnetic run in fifty ended in another state."}, "notes": ["A learned potential took the relaxation's first steps, and DFT finished it. No distortion of lower symmetry was looked for, except any that an order of spins or orbitals brings, so the crystal may be unstable against one.", "The hull is built from a list of measured and predicted phases of these elements, in the same method. Most of those were relaxed by a learned potential and then loosely by DFT, which in a few left the potential's cell as it was.", "The states at the Fermi level are averaged over about 0.1 eV.", "The formation energy is relative to bcc Cs, bcc K and black P (measured enthalpies usually start from red P or else from white P, which lies higher).", "Our list of phases has no other structure of this formula, so none was compared."], "caution": "Some of these results are doubtful; see the notes after them.", "structure": {"cell": {"a": 5.363, "c": 11.595}, "sites": [["Cs", "2d", "1/3", "2/3", 0.2153], ["K", "2d", "1/3", "2/3", 0.5311], ["P", "2c", 0, 0, 0.4032]], "relaxed_in": "r²SCAN+rVV10", "before_relaxation": {"source": "a calculated one from the Alexandria database", "space_group": "C2/m", "cell": {"a": 9.459, "b": 5.455, "c": 11.607, "beta": 91}, "sites": [["Cs", "4i", 0.1599, 0, 0.2099], ["K", "4i", 0.1675, 0, 0.5427], ["P", "4i", 0.4981, 0, 0.403]]}}, "values": {"formation_energy_eV_per_atom": -0.382, "energy_above_hull_meV_per_atom": 70, "cohesive_energy_eV_per_atom": 2.13, "band_gap_eV": 0.0, "states_at_fermi_level_per_eV_per_atom": 0.68, "unenhanced_sommerfeld_coefficient_mJ_per_K2_per_mol_of_atoms": 1.59, "density_g_per_cm3": 2.33, "volume_Å3_per_atom": 48.13, "magnetic_order": "ferromagnetic", "kind_of_order_is_decided_in_this_method": false, "net_moment_μB_per_formula_unit": 0.07, "dimensions_of_bonding": 2, "is_polar": false, "nearest_neighbours_Å": {"P–P": 2.25, "K–K": 3.18, "Cs–K": 3.66}, "neighbours": {"Cs": "4 K (1 at 3.66 and 3 at 4.27 Å) and 3 P at 3.79 Å", "K": "3 K at 3.18 Å, 6 P (3 at 3.19 and 3 at 3.43 Å) and 4 Cs (1 at 3.66 and 3 at 4.27 Å)", "P": "1 P at 2.25 Å, 6 K (3 at 3.19 and 3 at 3.43 Å) and 3 Cs at 3.79 Å"}, "lowest_mixture_of_other_formulas": [{"formula": "Cs5P4", "space_group": "C2/m", "share_of_atoms": 0.429, "formation_energy_eV_per_atom": -0.573, "structure_is_from": "Alexandria"}, {"formula": "K3P", "space_group": "P6_3/mmc", "share_of_atoms": 0.381, "formation_energy_eV_per_atom": -0.36, "structure_is_from": "the Materials Project"}, {"formula": "Cs2KP", "space_group": "P6_3/mmc", "share_of_atoms": 0.191, "formation_energy_eV_per_atom": -0.364, "structure_is_by_analogy": true}], "energy_above_that_mixture_meV_per_atom": 70}, "notes_on_the_results": {"notes": ["The crystal's relaxation began in space group C2/m with 6 atoms in the primitive cell, and ended within 0.03 Å of the higher symmetry of space group P-3m1.", "The strongest bonds, judged by their lengths, form layers, and the shortest contact between those is Cs–Cs at 5.88 Å.", "The magnetic order is undecided, since the lowest states are too close to rank with confidence. DFT often gives a metal weak moments that the real one lacks, so this one's may not be real."]}, "run_times": {"relaxation_and_ground_state": ["The learned potential PET-MAD, first guess at the structure, which DFT may not use (6 atoms): 12 s on 4 vCPUs (Intel Xeon).", "r²SCAN+rVV10 single point, 2 runs (6 atoms): 13 s (120 k-points, light settings) and 14 s (30 k-points, spin-polarised) on 4 vCPUs (Intel Xeon).", "r²SCAN+rVV10 single point, 8 runs (spin-polarised, light settings): from 6 s to 43 s (both of those: 6 atoms, 120 k-points) on 16 vCPUs, summing to 3.0 min.", "r²SCAN+rVV10 relaxation, 3 runs (6 atoms): from 26 s (128 k-points, spin-polarised, 10 steps) to 1.8 min (324 k-points, spin-polarised, 9 steps) on 16 vCPUs, summing to 2.8 min.", "r²SCAN+rVV10 single point with band energies (6 atoms, 324 k-points, bands at 219 k-points, spin-polarised): 29 s on 16 vCPUs (Intel Xeon).", "Together these used 1.7 vCPU-hours."]}}